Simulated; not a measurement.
{"title": "As in place of Si, by its depth in Si(001)-2×1, strained by +1.5% in its plane", "sort": "surface segregation", "process": "epitaxy on Si from the vapour, or its doping, pretreatment or contamination", "equation": "As (deep) + Si (shallow) → As (shallow) + Si (deep)", "surface": "Si(001)-2×1, strained by +1.5% in its plane: rows of dimers, eight to a cell. It is clean.", "series": [{"series": "surface segregation, as the strain changes (dopant: As; crystal: Si; face: (001)-2×1; cover: none)", "what_changes": "the strain", "here": "strained by +1.5% in its plane"}, {"series": "surface segregation, as the dopant changes (crystal: Si; face: (001)-2×1; cover: none; strain: strained by +1.5% in its plane)", "what_changes": "the dopant", "here": "As"}, {"series": "surface segregation, as the cover changes (dopant: As; crystal: Si; face: (001)-2×1; strain: strained by +1.5% in its plane)", "what_changes": "the cover", "here": "none"}], "method": {"slab": "The slab has 14 atomic layers, and was built, before its strain, at the bulk's r²SCAN+rVV10 lattice constants. Its lowest two layers are held, as is the underside's ending of H. The top's reconstruction and cover were chosen, and weren't tested against others. The dopant was relaxed from the lattice's sites. No other form, such as an interstitial, was searched for. For this record DFT relaxed all but the 64 held atoms of the slab's 256 (Si₂₂₃AsH₃₂), in a periodic cell of 15.61 by 15.61 Å at 90° (2.44 nm²) that is 30 Å high. Any DFT that went into making the slab beforehand, as for its lattice constants, was done in our DFT code, another plane-wave PAW code.", "dft": "Plane-wave PAW DFT in VASP 6.6.1, with a cutoff of 500 eV, the single k-point (0.25, 0.25), Gaussian smearing of 0.02 eV and a dipole correction. The PAW datasets are VASP's As_d, H_GW and Si, whose projectors are applied in real space on slabs. Structures were converged on r²SCAN+rVV10's own forces, to 0.03 eV/Å unless a doubt says otherwise, by our optimiser, in which a learned potential only chooses the next point. Each energy is then a single point from a fresh start, with its total moment held at a whole number. Where a closed shell on a slab had orbitals that polarise easily, or a narrow gap, a start with opposed moments was tried too, and a triplet if that won, if the gap was narrow or, in r²SCAN+rVV10, if one atom had filled and empty levels close together. A molecule with a small gap was tried at other total moments. Other methods began from r²SCAN+rVV10's moments, and on a slab kept an open shell's total. The lowest state is given, and that search can miss a lower one. The values in HSE06-D3(BJ), rev-vdW-DF2 and RPBE are such single points on r²SCAN+rVV10's structures, and not those methods' own minima or saddles. RPBE has no dispersion term, so can put a state that dispersion binds, as it does a large adsorbed molecule, far too high. The values on a finer k-mesh are single points on the same structures. Short launches in RPBE start each run, seed its spins, and print the charges of r²SCAN+rVV10's orbitals, which they then hold still. Their energies and forces, of which VASP can warn, aren't used.", "search": "Each slab was relaxed by DFT from the built lattice, with no search for rebuilt forms, so a lower form may exist."}, "known_errors": ["This sort of step missed our check against measurements. Against 6 measured segregation enthalpies on Si(001) and Ge(001), r²SCAN+rVV10 was off by 0.29 eV on average (53% of their mean size), and too low in 4. On the same structures the error was 0.30 eV (53%) in HSE06-D3(BJ), 0.26 eV (47%) in rev-vdW-DF2, 0.28 eV (51%) in RPBE. Of 9 differences over 0.3 eV between those cases, r²SCAN+rVV10 had the right sign in 8, and was off by 0.39 eV (72%) on average. The references are all one laboratory's, from growth that may not have reached equilibrium, and no compound was checked. These checks, and any counts of repeated searches, are from calculations in our DFT code, another code. On our DFT code's structures for 81 cases, VASP's barriers and energies differed from that code's by a mean 0.016 eV in r²SCAN+rVV10 (1.4% of their mean size), by 0.009 eV or less in HSE06-D3(BJ) and RPBE (under 1%), and by 0.031 eV in rev-vdW-DF2 (3%). In the 38 quickest of 64 cases that were repeated whole, r²SCAN+rVV10's values differed by a median 0.013 eV (1%). But three of those searches ended with another path or site, and had values up to fourfold, or 1.5 eV, apart.", "In our DFT code, a finer k-mesh moved barriers and reaction energies by under 0.01 eV on average (under 1%), and by 0.17 eV at most.", "Segregation energies can depend more on the k-mesh than that average, where the dopant gives a carrier. A dopant can also give its carrier to the surface's own states, and its energy then needn't have levelled off by the deep reference's layer. Those tests were in our DFT code.", "Energies are electronic ones, extrapolated to no smearing, with no zero-point, thermal or entropy terms and no spin–orbit coupling. They hold for this slab and coverage, and the slab's size wasn't varied for this case."], "doubts": ["Some of these results are doubtful; see the notes after them."], "values": [{"quantity": "segregation energy to the top atomic layer", "definition": "The neutral slab's energy with the As atom there, less that with it in the ninth atomic layer, so it's negative where the shallower site is favoured. There is one As atom to 244 Å² of the face, so neither state is the dilute bulk's.", "eV": {"r²SCAN+rVV10": -1.29, "HSE06-D3(BJ)": -1.25, "rev-vdW-DF2": -1.12, "RPBE": -1.15, "r²SCAN+rVV10 on a finer k-mesh": null}, "agreement": "The slab's 3 methods with dispersion agree on the sign, and span 0.17 eV, or 13% of r²SCAN+rVV10's value. RPBE, without dispersion, has the same sign as r²SCAN+rVV10."}, {"quantity": "segregation energy to the second atomic layer", "definition": "As for the value before, at this site.", "eV": {"r²SCAN+rVV10": -0.34, "HSE06-D3(BJ)": -0.36, "rev-vdW-DF2": -0.34, "RPBE": -0.33, "r²SCAN+rVV10 on a finer k-mesh": null}, "agreement": "The slab's 3 methods with dispersion agree on the sign, and span 0.02 eV, or 6% of r²SCAN+rVV10's value. RPBE, without dispersion, has the same sign as r²SCAN+rVV10."}, {"quantity": "segregation energy to the third atomic layer (between the dimer rows)"}, {"quantity": "segregation energy to the third atomic layer (under a dimer row)"}, {"quantity": "segregation energy to the fourth atomic layer (between the dimer rows)", "definition": "As for the value before, at this site.", "eV": {"r²SCAN+rVV10": -0.12, "HSE06-D3(BJ)": null, "rev-vdW-DF2": -0.12, "RPBE": -0.13, "r²SCAN+rVV10 on a finer k-mesh": null}, "agreement": "The slab's 2 methods with dispersion agree on the sign, and span 0.00 eV, or 0% of r²SCAN+rVV10's value. RPBE, without dispersion, has the same sign as r²SCAN+rVV10."}, {"quantity": "segregation energy to the fourth atomic layer (under a dimer row)", "definition": "As for the value before, at this site.", "eV": {"r²SCAN+rVV10": -0.46, "HSE06-D3(BJ)": -0.47, "rev-vdW-DF2": -0.38, "RPBE": -0.36, "r²SCAN+rVV10 on a finer k-mesh": null}, "agreement": "The slab's 3 methods with dispersion agree on the sign, and span 0.09 eV, or 20% of r²SCAN+rVV10's value. RPBE, without dispersion, has the same sign as r²SCAN+rVV10."}, {"quantity": "segregation energy to the sixth atomic layer", "definition": "As for the value before, at this site.", "eV": {"r²SCAN+rVV10": -0.12, "HSE06-D3(BJ)": -0.14, "rev-vdW-DF2": -0.1, "RPBE": -0.1, "r²SCAN+rVV10 on a finer k-mesh": null}, "agreement": "The slab's 3 methods with dispersion agree on the sign, and span 0.04 eV, or 33% of r²SCAN+rVV10's value. RPBE, without dispersion, has the same sign as r²SCAN+rVV10."}], "notes": ["HSE06-D3(BJ) gave no energy for the state “As in the fourth atomic layer (between the dimer rows)”. Its calculation crashed, or ran out of time or memory.", "r²SCAN+rVV10 on a finer k-mesh gave no energy for the state “As in the top atomic layer”, the state “As in the second atomic layer”, the state “As in the third atomic layer (between the dimer rows)”, the state “As in the third atomic layer (under a dimer row)”, the state “As in the fourth atomic layer (under a dimer row)” and the state “As in the ninth atomic layer”. Its calculation crashed, or ran out of time or memory.", "HSE06-D3(BJ)'s values, and any that build on them, are less sure for the state “As in the second atomic layer”, the state “As in the third atomic layer (between the dimer rows)”, the state “As in the third atomic layer (under a dimer row)”, the state “As in the fourth atomic layer (under a dimer row)”, the state “As in the sixth atomic layer” and the state “As in the ninth atomic layer”, where r²SCAN+rVV10's gap is under 0.3 eV, since exact exchange on so few k-points can open a false gap.", "HSE06-D3(BJ)'s exact exchange is on VASP's coarser grid (PRECFOCK = Fast). "], "states": {"about": "All of these are r²SCAN+rVV10's, unless a key names another method. An atom's number is its place in the cell, and a bonded neighbour is any atom within about 1.3 times the sum of the covalent radii, which at a saddle can be a mere contact. An atom's moment is that within its Voronoi cell. A slab's gap and edges are those of the whole thin slab at its k-points, surface states and underside included, so they aren't the material's own. Those points omit Γ, so they can overstate even the slab's gap, and serve only to compare states. The dipole is the whole cell's, and is positive where its positive end is on top. Bader's charges are left out where their basins were doubtful, and on a slab with covalent bonds between like atoms, where their signs can mislead. Hirshfeld's are on another scale, and are usually several times smaller. ", "each": [{"state": "As in the top atomic layer", "formula": "Si₂₂₃AsH₃₂", "forms_relaxed_by_dft": 2, "bonded_neighbours_Å": {"As11": "Si12 2.42, Si27 2.44, Si23 2.44"}, "hirshfeld_charges_e": {"As11": -0.05}, "moments_muB": {"cell": 1.0, "Si12": 0.62}, "gap_eV": {"r²SCAN+rVV10": 0.45, "HSE06-D3(BJ)": 0.8}, "band_edges_from_the_vacuum_eV": {"r²SCAN+rVV10": {"highest_filled": -5.27, "lowest_empty": -4.81}, "HSE06-D3(BJ)": {"highest_filled": -5.4, "lowest_empty": -4.6}}, "dipole_e_Å": -0.33, "positions_Å": "As11 8.40 7.80 24.48; Si12 10.81 7.80 24.20; Si23 7.96 5.85 23.09; Si27 7.96 9.76 23.09"}, {"state": "As in the second atomic layer", "formula": "Si₂₂₃AsH₃₂", "forms_relaxed_by_dft": 5, "bonded_neighbours_Å": {"As23": "Si11 2.39, Si39 2.42, Si38 2.47, Si7 2.51"}, "hirshfeld_charges_e": {"As23": 0.01}, "moments_muB": {"cell": 1.0, "Si8": 0.27, "Si11": 0.16, "Si3": 0.14, "Si16": 0.12}, "gap_eV": {"r²SCAN+rVV10": 0.23, "HSE06-D3(BJ)": 0.35}, "band_edges_from_the_vacuum_eV": {"r²SCAN+rVV10": {"highest_filled": -5.07, "lowest_empty": -4.84}, "HSE06-D3(BJ)": {"highest_filled": -5.01, "lowest_empty": -4.66}}, "dipole_e_Å": -0.39, "positions_Å": "Si7 8.50 3.88 24.58; Si11 8.85 7.90 23.74; As23 7.94 5.80 23.06; Si38 5.80 5.87 21.83; Si39 9.82 5.83 21.53"}, {"state": "As in the third atomic layer (between the dimer rows)", "formula": "Si₂₂₃AsH₃₂", "forms_relaxed_by_dft": 2, "bonded_neighbours_Å": {"As38": "Si54 2.46, Si58 2.46, Si22 2.48, Si23 2.48"}, "hirshfeld_charges_e": {"As38": 0.03}, "moments_muB": {"cell": 1.0, "Si8": 0.11, "Si6": 0.11, "Si11": 0.11, "Si9": 0.11}, "gap_eV": {"r²SCAN+rVV10": 0.12, "HSE06-D3(BJ)": 0.13}, "band_edges_from_the_vacuum_eV": {"r²SCAN+rVV10": {"highest_filled": -5.01, "lowest_empty": -4.9}, "HSE06-D3(BJ)": {"highest_filled": -4.86, "lowest_empty": -4.73}}, "positions_Å": "Si22 3.70 5.96 23.12; Si23 8.00 5.74 23.12; As38 5.85 5.85 21.90; Si54 5.83 3.84 20.47; Si58 5.88 7.86 20.47"}, {"state": "As in the third atomic layer (under a dimer row)", "formula": "Si₂₂₃AsH₃₂", "forms_relaxed_by_dft": 2, "bonded_neighbours_Å": {"As39": "Si55 2.39, Si59 2.39, Si24 2.44, Si23 2.44"}, "hirshfeld_charges_e": {"As39": 0.03}, "moments_muB": {"cell": 1.0, "Si8": 0.2, "Si11": 0.19, "Si16": 0.15, "Si3": 0.15}, "gap_eV": {"r²SCAN+rVV10": 0.21, "HSE06-D3(BJ)": 0.31}, "band_edges_from_the_vacuum_eV": {"r²SCAN+rVV10": {"highest_filled": -5.05, "lowest_empty": -4.84}, "HSE06-D3(BJ)": {"highest_filled": -4.96, "lowest_empty": -4.65}}, "dipole_e_Å": -0.43, "positions_Å": "Si23 7.93 5.77 23.12; Si24 11.58 5.93 23.12; As39 9.75 5.85 21.51; Si55 9.74 3.83 20.23; Si59 9.77 7.87 20.23"}, {"state": "As in the fourth atomic layer (between the dimer rows)", "formula": "Si₂₂₃AsH₃₂", "forms_relaxed_by_dft": 2, "bonded_neighbours_Å": {"As58": "Si75 2.46, Si74 2.47, Si38 2.47, Si42 2.47"}, "hirshfeld_charges_e": {"As58": 0.03}, "moments_muB": {"cell": 1.0, "Si6": 0.11, "Si9": 0.11, "Si11": 0.11}, "gap_eV": {"r²SCAN+rVV10": 0.11}, "band_edges_from_the_vacuum_eV": {"r²SCAN+rVV10": {"highest_filled": -5.01, "lowest_empty": -4.89}}, "dipole_e_Å": -0.54, "positions_Å": "Si38 5.85 5.79 21.94; Si42 5.85 9.81 21.94; As58 5.88 7.80 20.50; Si74 3.93 7.80 19.00; Si75 7.83 7.80 19.00"}, {"state": "As in the fourth atomic layer (under a dimer row)", "formula": "Si₂₂₃AsH₃₂", "forms_relaxed_by_dft": 2, "bonded_neighbours_Å": {"As59": "Si76 2.40, Si75 2.41, Si43 2.44, Si39 2.44"}, "hirshfeld_charges_e": {"As59": 0.0}, "moments_muB": {"cell": 1.0, "Si11": 0.25, "Si3": 0.15, "Si16": 0.14, "Si8": 0.14}, "gap_eV": {"r²SCAN+rVV10": 0.19, "HSE06-D3(BJ)": 0.28}, "band_edges_from_the_vacuum_eV": {"r²SCAN+rVV10": {"highest_filled": -5.04, "lowest_empty": -4.85}, "HSE06-D3(BJ)": {"highest_filled": -4.94, "lowest_empty": -4.66}}, "dipole_e_Å": -0.48, "positions_Å": "Si39 9.76 5.77 21.66; Si43 9.76 9.83 21.66; As59 9.78 7.80 20.30; Si75 7.73 7.80 19.03; Si76 11.81 7.80 19.03"}, {"state": "As in the sixth atomic layer", "formula": "Si₂₂₃AsH₃₂", "forms_relaxed_by_dft": 2, "bonded_neighbours_Å": {"As87": "Si102 2.42, Si75 2.44, Si71 2.44, Si103 2.45"}, "hirshfeld_charges_e": {"As87": 0.03}, "moments_muB": {"cell": 1.0, "Si3": 0.12, "Si8": 0.12, "Si11": 0.12, "Si16": 0.11}, "gap_eV": {"r²SCAN+rVV10": 0.13, "HSE06-D3(BJ)": 0.16}, "band_edges_from_the_vacuum_eV": {"r²SCAN+rVV10": {"highest_filled": -5.03, "lowest_empty": -4.9}, "HSE06-D3(BJ)": {"highest_filled": -4.89, "lowest_empty": -4.73}}, "dipole_e_Å": -0.75, "positions_Å": "Si71 7.73 3.85 19.09; Si75 7.78 7.86 19.09; As87 7.76 5.85 17.70; Si102 5.80 5.85 16.29; Si103 9.81 5.85 16.36"}, {"state": "As in the ninth atomic layer", "formula": "Si₂₂₃AsH₃₂", "forms_relaxed_by_dft": 2, "bonded_neighbours_Å": {"As139": "Si122 2.44, Si151 2.44, Si155 2.44, Si123 2.44"}, "hirshfeld_charges_e": {"As139": 0.03}, "moments_muB": {"cell": 1.0}, "gap_eV": {"r²SCAN+rVV10": 0.12, "HSE06-D3(BJ)": 0.14}, "band_edges_from_the_vacuum_eV": {"r²SCAN+rVV10": {"highest_filled": -5.01, "lowest_empty": -4.89}, "HSE06-D3(BJ)": {"highest_filled": -4.88, "lowest_empty": -4.74}}, "dipole_e_Å": -1.05, "positions_Å": "Si122 5.79 7.80 15.04; Si123 9.81 7.80 15.09; As139 7.81 7.80 13.68; Si151 7.81 5.80 12.30; Si155 7.81 9.81 12.30"}]}, "notes_on_the_results": {"doubts": ["In the deep reference the dopant's carrier lies mostly on atoms of the surface. So that is no neutral dopant in the bulk, and each value depends on the reference's depth, through the two charges' attraction."]}, "run_times": ["r²SCAN+rVV10 relaxation in VASP, with the learned potential PET-MAD choosing the steps, 19 runs (256 atoms): 6,211 to 15,455 s each on 32 vCPUs (AMD EPYC, Intel Xeon).", "r²SCAN+rVV10 single point in VASP, after a rough start in RPBE, 21 runs (256 atoms): 2,186 to 22,214 s each on 32 vCPUs (AMD EPYC, Intel Xeon).", "rev-vdW-DF2 single point in VASP, after a rough start in RPBE, 8 runs (256 atoms): 1,769 to 5,980 s each on 32 vCPUs (AMD EPYC, Intel Xeon).", "RPBE single point in VASP, after a rough start in RPBE, 8 runs (256 atoms): 702 to 3,562 s each on 32 vCPUs (AMD EPYC, Intel Xeon).", "HSE06-D3(BJ) single point in VASP, after a rough start in RPBE, 7 runs (256 atoms): 11,629 to 46,375 s each on 32 vCPUs (AMD EPYC, Intel Xeon).", "a single point in VASP, with no result as it ran out of memory, 8 runs: 28 to 58 s each on 32 vCPUs (AMD EPYC, Intel Xeon).", "a run of VASP that needed more memory, 6 runs (256 atoms): 17,528 to 37,834 s each on 32 vCPUs (Intel Xeon).", "a single point in VASP, with no result as it passed its time limit, 4 runs: 54,004 s each on 32 vCPUs (AMD EPYC, Intel Xeon)."]}